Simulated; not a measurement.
{"step": "Al(CH3)2Cl* + CoCl2* → Al(CH3)2Cl2* + CoCl*", "face": "CoAl(110)", "about": "Part of a network of reactions for the thermal atomic layer deposition of CoAl on itself. The slab was cut from the crystal at rev-vdW-DF2's lattice (a = 2.839 Å), and is 6.2 Å thick, with its lowest 50% of atoms held and Al and Co outermost. It's the face that NiAl and RhAl have lowest in rev-vdW-DF2, and its surface energy is 5% above that of CoAl's own lowest, (210), at the middle of the film's range of chemical potentials. In rev-vdW-DF2's tests of this slab with Cl, CO and an adatom, a finer k-mesh than the energies' moved an energy of adsorption by up to 0.02 eV (0.8%), a wider cell (where the site was the same) by 0.006 eV (0.3%), and more held layers by 0.04 eV (1.9%), where the percentages are of those energies' mean size. The clean slab has no moment in rev-vdW-DF2, but r²SCAN+rVV10 has a magnetic state that is 41 meV an atom lower, which isn't used.", "method": "Plane-wave PAW DFT in our DFT code. rev-vdW-DF2 made the structures and vibrations, from starts that learned potentials proposed, and r²SCAN+rVV10, optB88-vdW and RPBE are single points on those structures. optB88-vdW is close kin to rev-vdW-DF2, so their agreement shows little, and RPBE has no dispersion, so it binds large fragments too weakly. A star marks what is adsorbed. Each fragment is alone in its cell on a clean face, where a film that grows is crowded and rough. Energies are electronic, with no zero-point energy unless they say so. The slab is Al32Co32, with its lowest 32 atoms held, in a cell of 0.91 nm² by 22.5 Å, with a dipole correction. Its k-mesh is 2×2 shifted for structures and 3×3 shifted for energies, which are extrapolated from a Gaussian smearing of 0.2 eV. Each energy had a search for lower electronic states. rev-vdW-DF2's also tested for a magnet, and the other methods have spin only where it found one. Wavenumbers are with the slab held still, so by the reduced mass the stretch of a bond to one of its atoms is too low, by up to about half where that atom is much the lighter. Reactants and products are each at their lowest found, and apart, from runs that aren't among those timed here. For a metal complex that any cycle doses, a whole silane, H2, O2, O3 and N2O, that is only among the forms in which it lands from the gas. Atoms count as bonded within 1.22 times the sum of their covalent radii plus 0.1 Å, and hollows of different stacking aren't told apart.", "search": "The learned potential PET-MAD began 36 scans and 80 guesses with the bonds half made, and refined the lowest, which it also tried at 24 other places. Another learned potential climbed from 32 copies of the lowest tops. DFT tried 1 of the lowest paths, and a lower one may exist. Moves between sites and conformers are taken to be faster than the step. One calculator jumped between all these structures, which is the likely cause of any warning on its trajectory's energy.", "known_errors": ["Against 15 barriers of small molecules on Ru, Rh, Ir and NiAl, derived from measurements (three are those of functionals that match molecular beams, one of them RPBE), the mean absolute error was 0.41 eV (46% of the mean size) in rev-vdW-DF2, 0.50 (55%) in r²SCAN+rVV10, 0.35 (39%) in optB88-vdW and 0.16 (18%) in RPBE. On average rev-vdW-DF2 put the 7 from the gas 0.56 eV (77%) too low, the 5 splittings on the surface 0.29 eV (31%) too low and the 3 recombinations 0.28 eV (22%) too high. In rev-vdW-DF2, 29 differences between them of over 0.2 eV (0.87 on average) were 58% off, and 86% had the right sign. So rev-vdW-DF2 missed our pass mark (0.2 eV and 25%, with differences under 50% off and 85% right in sign). RPBE met it. Trends between faces are barely tested. No measured case had a halogen, a precursor or a large ligand, or was on Mo or a silicide.", "In all 26 whole reactions that were checked against tabulated enthalpies (of metal halides, carbonyls and RuO₄), all four methods put the way from the gaseous precursor to the film too far uphill, by a mean 1.6 to 1.9 eV a molecule (47% to 57% of the mean size). Their spread doesn't show this error, and how it's shared among the steps is unknown.", "A random 162 steps were searched again on PET-MAD alone, about three times as hard and from another seed. In rev-vdW-DF2 its top was over 0.1 eV lower (about 14% of a typical barrier) in 24, and that much higher in 11. Only 10 of the lower ones were converged saddles that lead to the products, and those were at most 0.5 eV lower.", "As a test of the program alone, VASP made r²SCAN+rVV10 single points on the same structures for 1099 steps of smaller fragments without spin. Its barriers differed from our DFT code's by a mean 0.004 eV (0.6% of their mean size), and by at most 0.03."], "outcome": "On the lowest proposed path DFT couldn't converge this step's saddle, so the barrier is only an estimate, which may be too high or too low. The top is no stationary point: DFT relaxed it with its reacting coordinates held where PET-MAD's path was highest, and with springs on any other bond within the adsorbate that was about to part. ", "reaction_energy_eV": {"rev-vdW-DF2": -0.66, "optB88-vdW": -0.63, "RPBE": -0.79, "signs": "agree"}, "in_rev-vdW-DF2": {"apart": {"Al(CH3)2Cl*": "Al to 2 Al and 2 Co; Cl to 1 Co", "CoCl2*": "Co to 2 Al and 2 Co; Cl to 1 Co (×2)", "Al(CH3)2Cl2*": "Al to 2 Al and 2 Co; Cl to 1 Al and 2 Co (×2)", "CoCl*": "Co to 2 Al and 2 Co"}, "at_the_top": {"bonds_to_the_slab_Å": {"Al1–Co(s)": [2.64, 2.87], "Al1–Al(s)": [2.97, 3.14], "Cl10–Co(s)": [2.3], "Co11–Co(s)": [2.26, 2.37], "Co11–Al(s)": [2.51, 2.77], "Cl13–Co(s)": [2.3], "Cl13–Al(s)": [2.47]}, "own_bonds_Å": {"Al1–C2": 1.99, "Al1–C6": 1.99, "Al1–Cl10": 2.3, "Co11–Cl12": 2.1, "Co11–Cl13": 2.5}, "bader_charge_e": -0.99, "bader_charges_e": {"Al1": 2.09, "C2": -0.71, "C6": -0.7, "Cl10": -0.7, "Co11": 0.15, "Cl12": -0.5, "Cl13": -0.64}, "work_function_eV": {"clean": 5.0, "with_it": 5.5}, "d_band_centre_of_the_bonded_atoms_when_clean_eV": -0.72, "moment_of_the_cell_μB": 3.56, "largest_move_of_a_slab_atom_Å": 0.16, "wavenumbers_cm-1": "14i 33 52 67 81 86 102 104 119 123 132 146 150 165 167 177 189 224 234 312 404 528 566 629 641 663 689 1162 1176 1380 1385 1389 1392 2909 2913 2976 2983 3005 3011", "structure_Å": "Al1 0.00 0.00 2.22; C2 1.41 -1.11 3.08; H3 1.29 -2.20 2.98; H4 2.44 -0.86 2.78; H5 1.34 -0.87 4.16; C6 -1.70 0.41 3.16; H7 -2.16 1.36 2.84; H8 -2.46 -0.38 3.05; H9 -1.46 0.50 4.23; Cl10 1.06 2.04 2.19; Co11 -3.38 -4.29 1.66; Cl12 -4.29 -4.33 3.55; Cl13 -1.32 -2.90 1.93; Al(s) -1.58 1.47 -0.05; Al(s) 1.73 -0.88 -0.02; Co(s) 0.93 1.49 -0.04; Co(s) -0.74 -0.82 -0.17; Al(s) -4.88 -3.12 0.04; Al(s) -1.53 -5.52 -0.01; Co(s) -2.36 -3.08 -0.10; Co(s) -3.99 -5.45 -0.18; Al(s) 0.16 -3.22 -0.02"}}, "doubts": ["Some of these results are doubtful; see the notes after them."], "notes_on_the_results": {"doubts": ["CoCl2* has a moment, but r²SCAN+rVV10 would make the whole slab a magnet. So that method ran without spin, and its energy includes rev-vdW-DF2's change with spin, of -0.02 eV.", "Al(CH3)2Cl2* is 0.56 eV higher in rev-vdW-DF2 in the lowest pose found with no bond past the usual limit.", "Al(CH3)2Cl2* has a pose 0.15 eV lower in rev-vdW-DF2 that counts as broken, though its Al–C distance is only 2.85 Å, so its energy depends on where a bond is taken to end.", "CoCl* has a moment, but r²SCAN+rVV10 would make the whole slab a magnet. So that method ran without spin, and its energy includes rev-vdW-DF2's change with spin, of -0.49 eV.", "CoCl* had the program's warning on its electronic state: lower energy magnetic state.", "The top has a moment, but r²SCAN+rVV10 would make the whole slab a magnet. So that method ran without spin, and its energy includes rev-vdW-DF2's change with spin, of -0.63 eV."]}, "run_times": ["a search for a fragment's poses with the learned potential PET-MAD (74 atoms): 1,308 s on 16 vCPUs (AMD EPYC).", "a search for a step's saddles with the learned potential PET-MAD (77 atoms): 4,404 s on 16 vCPUs (AMD EPYC).", "rev-vdW-DF2 search for a saddle and its ends in our DFT code, with the learned potential PET-MAD choosing the steps (77 atoms): 782 s on 16 vCPUs (AMD EPYC).", "rev-vdW-DF2 relaxation of a slab in our DFT code (64 atoms): 17 s on 16 vCPUs (AMD EPYC).", "rev-vdW-DF2 single point on a slab in our DFT code, with a search for lower electronic states, 4 runs (64 to 77 atoms): 11 to 1,274 s each on 16 vCPUs (AMD EPYC, Intel Xeon).", "r²SCAN+rVV10 single point on a slab in our DFT code, with a search for lower electronic states, 2 runs (64 to 77 atoms): 62 to 106 s each on 16 vCPUs (AMD EPYC).", "optB88-vdW single point on a slab in our DFT code, with a search for lower electronic states, 2 runs (64 to 77 atoms): 23 to 308 s each on 16 vCPUs (AMD EPYC).", "RPBE single point on a slab in our DFT code, with a search for lower electronic states, 2 runs (64 to 77 atoms): 15 to 261 s each on 16 vCPUs (AMD EPYC).", "searches for saddles and their ends with a learned potential, and not DFT (77 atoms): 24 s on one shared H100.", "rev-vdW-DF2 force constants of an adsorbate by finite differences in our DFT code, 3 runs (77 atoms): 316 to 547 s each on 16 vCPUs (AMD EPYC)."]}